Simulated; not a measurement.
{"film": "amorphous SnO₂", "guest": "Ag", "method": "Plane-wave PAW DFT in our DFT code, at Γ, in fixed periodic cells with one added atom of the guest. Many starts were proposed by a learned potential, and r²SCAN found every structure here, with a cutoff of 330 eV, coarse grids and a held total spin. Energies are single points at those structures, with a free spin and the program's search for lower electronic states, in r²SCAN, r²SCAN+rVV10 and PBEsol at 570 eV, and in HSE06 and DD-PBE0 at 510 eV. (The cutoffs are smooth, and the program's warnings quote their upper ends, 10% higher.) Another method may prefer another site, spin or path than r²SCAN's. DD-PBE0 is PBE0 with 1/ε∞ of exact exchange, here 0.23. A full shell with a wide gap was tested for a magnetic state only in r²SCAN. There is no spin–orbit coupling, and no thermal or zero-point term. A cell's highest filled and lowest empty Kohn–Sham levels are given where they lie at the guest, shifted for its images, which can put them outside the gap.", "cells": "The film is modelled by 6 periodic cells, with no surface, which were chosen from 8 for a low energy and a wide gap. First the learned potential PET-MAD-S 1.6 quenched them from the melt at a median rate of about 60 K/ps, with springs to keep hot anions from pairing. r²SCAN, in an earlier build of our DFT code, then aged each by keeping whichever of over 100 local disturbances lowered it, and r²SCAN+rVV10 relaxed it to zero stress. This record uses 2 of them.", "check_against_measurements": "We found no measured energy of solution or charge level to check these against. Ten ions' bonds in silica, two silicate glasses and As₂Se₃ were a mean of 3.7% from those in X-ray absorption, and mostly too long, which missed our mark of 3%. The measured ions have compensating charges nearby, which these lack, and six are in a glass of another composition.", "known_errors": "Cells scatter by a median 0.14 eV, and in 10 trials another seed's first search moved the stablest energy by a mean of 0.15 eV (each about 6% of a typical one), and at worst by 0.65 eV. In cells four times as large, 9 energies at charge +1 moved by a mean of 0.02 eV (about 1%), 16 at +2 by 0.10 eV (2%), and 10 at higher charges by 0.25 eV (5%), and at worst by 0.53 eV. About a tenth of charged sites have a potential that is centred away from the guest, and can be further off. VASP's r²SCAN, at the same structures, differed from 21 energies of solution by a mean of 0.04 eV (1.5%). A search twice as hard found a site over 0.1 eV lower for 16 of 81 charges, and ended that much higher for 3. Real films have rarer and deeper sites, and other defects, than a few small cells do, and their density may differ.", "film_alone": {"atoms_in_a_cell": {"O": 70, "Sn": 35}, "density_g_per_cm3": 6.86, "r²SCAN_permittivity_at_Γ_as_a_median_of_three_cells": {"static": 14.66, "optical": 4.26}, "gap_at_Γ_eV": {"r²SCAN": 1.22, "r²SCAN+rVV10": 1.19, "PBEsol": 0.62, "HSE06": 2.26, "DD-PBE0": 2.8}}, "definitions": "An energy of solution is that of moving one atom from its own crystal (fcc Ag, relaxed in each semilocal method on a dense mesh), or from the vacuum, to the lowest site found in a cell. Any electrons go to or from the middle of that method's gap. A real contact sets another Fermi level, and each eV higher adds the charge × 1 eV, so a negative energy needn't mean that the metal dissolves. A charge is the whole cell's, and needn't be the guest's oxidation state. Its images are corrected by Kumagai and Oba's scheme. Charges from −1 to +2 were tried. A learned potential relaxed over 100 starts in a cell, in its voids and its bonds, and at each charge r²SCAN relaxed the lowest few and some others. In cell 1 r²SCAN also started from low sites found there for Cu, K and Mg. In cell 2 r²SCAN also started from low sites found there for Ni and Mg. The guest replaces no atom, so a slow reaction with the film could end lower. A charge has values only if r²SCAN leaves no loose electron, hole or spin in the film in at least half of the cells, though the film's own bonds may take up or give a pair of electrons. A level under 0 or over the gap lies in a band. Two of the film's atoms count as bonded up to 0.33 Å over their covalent radii's sum, unless both are Si, Ge, B or P and they share two or more N, O or C neighbours. A bond is listed as broken or made only if their distance also changes by over 0.5 Å, and a metal's contacts with metals, Si or Ge aren't listed.", "stablest_charge_at_mid-gap": {"r²SCAN": "+2", "r²SCAN+rVV10": "+2", "PBEsol": "+2", "HSE06": "+2", "DD-PBE0": "+2"}, "references'_moments_μB": {"the_free_atom": 1.0}, "mean_charge_levels_over_the_valence_edge_eV": {"PBEsol": {"+2/+1": 0.55}, "HSE06": {"+2/+1": 1.44}, "DD-PBE0": {"+2/+1": 1.72}}, "methods_agree_on": {"the_stablest_charge": true, "the_sign_from_its_crystal": true, "the_sign_from_the_free_atom": true}, "by_charge": {"+1": {"mean_from_its_crystal_eV": {"r²SCAN": -0.37, "r²SCAN+rVV10": -0.55, "PBEsol": -0.31}, "mean_from_the_free_atom_eV": {"r²SCAN": -3.24, "r²SCAN+rVV10": -3.72, "PBEsol": -3.4, "HSE06": -2.97, "DD-PBE0": -2.97}, "r²SCAN_lowest_sites": {"cell 1": {"from_its_crystal_eV": -0.25, "charge_correction_in_that_eV": 0.12, "film's_bonds_changed": {"made": {"Sn–O": 1}}, "neighbours_Å": "O 2.13, O 2.17, O 2.45, O 2.56", "guest's_Bader_charge_e": 0.64, "cell's_moment_μB": 0, "highest_filled_level": {"over_the_film's_valence_edge_eV": -0.02, "share_on_the_guest": 0.43}}, "cell 2": {"charge_correction_in_that_eV": 0.1, "film's_bonds_changed": "none", "neighbours_Å": "O 2.16, O 2.20, O 2.43, O 2.59", "guest's_Bader_charge_e": 0.66, "cell's_moment_μB": 0, "highest_filled_level": {"over_the_film's_valence_edge_eV": 0.5, "share_on_the_guest": 0.49}, "atoms_within_3.6_Å_of_the_guest_xyz": "O 1.13 -0.95 -1.58; O -1.78 1.21 0.48; O 1.49 0.54 1.84; O 0.91 -2.04 1.30; O 0.17 1.92 -1.97; O 0.28 2.65 1.08; O -1.24 -0.28 2.64; O -2.31 -1.77 0.45; O -2.10 -0.12 -2.12; Sn -1.00 -2.18 1.96; Sn -1.14 2.90 -0.33; Sn -3.14 0.06 -0.32; Sn 1.99 0.72 -2.36; Sn 1.98 -2.43 -0.58; Sn 0.06 1.44 2.87; O 2.76 1.58 -0.72; Sn 2.49 -1.10 2.31"}}}}, "charges_with_no_value": {"−1": "In r²SCAN an electron lies in the film, away from the guest, in most or all of the cells.", "0": "In r²SCAN an electron lies in the film, away from the guest, in most or all of the cells."}, "run_times": ["the guest's starting places, by geometry alone, 2 runs: 5 to 6 s each on 4 vCPUs (AMD EPYC 9755).", "relaxations with a learned potential, and not DFT, 16 runs (106 atoms): 5 to 16 s each on one shared H100.", "relaxations at each charge, in r²SCAN at the searches' cutoff, in our DFT code, 2 runs (106 atoms): 46 to 54 s each on one H100.", "relaxations at each charge, in r²SCAN at the searches' cutoff, in our DFT code, 5 runs (106 atoms): 35 to 512 s each on 4 vCPUs (AMD EPYC 9755).", "single points in r²SCAN, then r²SCAN+rVV10, then PBEsol, with the search for lower states, in our DFT code, 6 runs (105 to 106 atoms): 126 to 236 s each on 8 vCPUs (AMD EPYC, AMD EPYC 9755).", "single points in HSE06, then DD-PBE0, with the search for lower states, in our DFT code, 2 runs (105 atoms): 25 to 34 s each on one H200.", "relaxations of the film with the guest taken out, in r²SCAN at the searches' cutoff, in our DFT code, 3 runs (105 atoms): 116 to 166 s each on 4 vCPUs (AMD EPYC 9755).", "single points in r²SCAN, with the search for lower states, in our DFT code, 3 runs (105 atoms): 52 to 55 s each on 8 vCPUs (AMD EPYC 9755).", "single points in HSE06, then DD-PBE0, with the search for lower states, in our DFT code, 4 runs (106 atoms): 25 to 48 s each on one H100.", "the free atom in r²SCAN, in our DFT code (1 atoms): 19 s on 8 vCPUs (AMD EPYC).", "the free atom in r²SCAN+rVV10, in our DFT code (1 atoms): 20 s on 8 vCPUs (AMD EPYC).", "the free atom in PBEsol, in our DFT code (1 atoms): 10 s on 8 vCPUs (AMD EPYC).", "the free atom in HSE06, in our DFT code (1 atoms): 25 s on 8 vCPUs (AMD EPYC).", "the free atom in DD-PBE0, in our DFT code (1 atoms): 23 s on 8 vCPUs (AMD EPYC).", "the guest's own crystal, relaxed in r²SCAN, in our DFT code (1 atoms): 9 s on 8 vCPUs (AMD EPYC).", "the guest's own crystal, relaxed in r²SCAN+rVV10, in our DFT code (1 atoms): 10 s on 8 vCPUs (AMD EPYC).", "the guest's own crystal, relaxed in PBEsol, in our DFT code (1 atoms): 7 s on 8 vCPUs (AMD EPYC)."]}